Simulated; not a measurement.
{"formula": "KCdAsCl6", "space_group": "P312", "property": "effective masses", "method": {"name": "r²SCAN+rVV10 without spin–orbit coupling or phonons, as the bare bands' conductivity masses, averaged over each edge's carriers at 300 K", "program": "The DFT code and BoltzTraP2 26.3.1", "known_error": "We have no test on bands as narrow as its holes', whose masses depend strongly on the functional, and whose real carriers often hop as small polarons, while in our tests the electrons' masses of 12 semiconductors were 8% off HSE06's."}, "notes": ["A carrier's mass is the harmonic mean over directions.", "The distance to the next band is the least at one k-point, among the states within 0.1 eV of the edge.", "Coordinates of k are in the reciprocal axes of the conventional cell.", "The remaining notes are on the crystal's structure and ground state.", "The gap of a halide in r²SCAN+rVV10 is typically 25 to 35% too narrow, by our tests."], "structure": {"cell": {"a": 6.651, "c": 6.63}, "sites": [["K", "1a", 0, 0, 0], ["Cd", "1d", "1/3", "2/3", 0.5], ["As", "1f", "2/3", "1/3", 0.5], ["Cl", "6l", 0.3766, 0.0133, 0.2789]], "relaxed_in": "r²SCAN+rVV10", "starting_structure": "a calculated one from the Alexandria database"}, "values": {"electron_mass_mₑ": 1.5, "electron_masses_by_direction_mₑ": {"in the ab plane": 1.8, "along c": 1.1}, "electron_density_of_states_mass_mₑ": 2.4, "effective_density_of_conduction_states_at_300_K_per_cm3": 9.1e+19, "conduction_bottom_at": "near k = (0.67, −0.33, 0.21)", "distance_to_the_next_conduction_band_eV": 0.28, "hole_mass_mₑ": 8.8, "hole_masses_by_direction_mₑ": {"in the ab plane": 17, "along c": 4.6}, "hole_density_of_states_mass_mₑ": 11, "effective_density_of_valence_states_at_300_K_per_cm3": 9e+20, "valence_top_at": "A", "distance_to_the_next_valence_band_eV": 0.67}, "ground_state": {"method": "r²SCAN+rVV10", "program": "dft", "energy_above_hull_meV_per_atom": 65, "magnetic_order": "none"}, "run_times": {"this_property": ["r²SCAN+rVV10 single point with band energies, 3 runs (9 atoms, 4×4×4 k-mesh): from 7 s (bands at 1 k-point) to 21 s (bands at 44 k-points) on 4 vCPUs (Intel Xeon), summing to 44 s.", "r²SCAN+rVV10 single point with band energies, 3 runs (9 atoms, 4×4×4 k-mesh): from 18 s (bands at 234 k-points) to 36 s (bands at 320 k-points) on 16 vCPUs (Intel Xeon), summing to 72 s.", "BoltzTraP2, band interpolation and Boltzmann transport (9 atoms, 4 bands, 264 irreducible k-points): 4 s on 4 vCPUs (Intel Xeon).", "Together these used 22 vCPU-minutes."]}}